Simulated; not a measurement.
{"formula": "Y5Fe2B6", "space_group": "R-3m", "property": "orbital make-up of the electronic states", "method": {"name": "r²SCAN, with Löwdin's projections of the states", "program": "our DFT code", "known_error": "In our tests on 61 crystals, our DFT code and VASP agreed within 0.05 eV on a centre and 1 point on a share nine times in ten, but another choice of orbitals often changes a share by 10 to 60% of itself, and typically moves a centre by 0.1 eV, or by 0.3 for an early metal's d and 0.7 for a metal's p."}, "notes": ["Our DFT code projects the states on free atoms' orbitals, made orthogonal by Löwdin's method, and our own script averages over energy, so counts and shares are approximate.", "A shell's centre is the mean energy of the middle 80% of its filled states, over all its element's atoms, and its marks are the means around their 10% and 90% points. Its count includes its share of the bonds, so a formally empty shell has one too.", "Energies are from the Fermi level, and states are counted down to −12 eV, or −17 for Y 4d and B 2p. A shell may have gaps between its marks, so its centre is a mean and needn't be a level. Weight in a distant band can pull a mark far out, and the centre too.", "Densities of states are of both spins, and are converged to about 5%, except beside narrow peaks and in dips. Those at the Fermi level are averaged over about 0.1 eV, so beside a steep edge they take in its tail.", "The rest of the states lies in shells that aren't named, such as most elements' outer s, or in no orbital, as between the atoms. Most metals' empty p shells aren't projected on, so their neighbours' counts and shares take in part of that weight.", "The d shell of Y is wide enough to take in part of the neighbours' states, so its weight in the filled states and at the Fermi level can be too high.", "The remaining notes are on the crystal's structure and ground state.", "r²SCAN puts the magnetic metals Cr, Fe and Co too low in energy beside many of their compounds, so one that has been made can seem unstable, most of all where that element is among its competing phases.", "r²SCAN can give a metal moments that are too large, or that the real one lacks, and can choose the wrong order."], "caution": "The crystal's structure or ground state is in some doubt; see the notes after the results.", "values": {"filled_shells": {"Y 4d": {"electrons_per_atom": 2.1, "centre_eV": -1.63, "lower_mark_eV": -6.1, "upper_mark_eV": -0.4}, "Fe 3d": {"electrons_per_atom": 6.8, "centre_eV": -1.91, "lower_mark_eV": -4.6, "upper_mark_eV": -0.4}, "B 2p": {"electrons_per_atom": 2.5, "centre_eV": -4.37, "lower_mark_eV": -8.9, "upper_mark_eV": -1.3}}, "states_at_the_fermi_level_per_eV_per_atom": 0.38, "mean_states_per_eV_per_atom_in_ranges_from_the_fermi_level": {"−1.5 to 0 eV": 0.73, "−0.3 to 0 eV": 0.52, "0 to 0.3 eV": 0.39, "0 to 1.5 eV": 0.32}, "shares_at_the_fermi_level_percent": {"Y 4d": 43, "Fe 3d": 37, "B 2p": 9, "the rest": 11}, "states_at_the_fermi_level_per_eV_per_atom_of_its_element": {"Y 4d": 0.42, "Fe 3d": 0.89, "B 2p": 0.071}}, "structure": {"cell": {"a": 5.406, "c": 23.92}, "sites": [["Y", "3a", 0, 0, 0], ["Y", "6c", 0, 0, 0.2488], ["Y", "6c", 0, 0, 0.4185], ["Fe", "6c", 0, 0, 0.1194], ["B", "18g", 0.332, 0, 0.5]], "relaxed_in": "r²SCAN", "starting_structure": "a guess, made by putting other elements into another crystal's structure, and relaxing or resizing it with learned potentials"}, "ground_state": {"method": "r²SCAN", "program": "our DFT code", "energy_above_hull_meV_per_atom": 2, "magnetic_order": "antiferromagnetic", "kind_of_order_is_decided_in_this_method": false}, "notes_on_the_results": {"notes": ["Within 1.5 eV of the Fermi level the density of states, per eV and atom and averaged over about 0.1 eV, is highest (1.03) at −0.45 eV. It stays above half of that from −2.38 to −0.12 eV, which reaches beyond those 1.5 eV. Within 1.5 eV of the Fermi level it is lowest (0.074) at +1.10 eV.", "The remaining notes are on the crystal's structure and ground state.", "The magnetic order is undecided, since the lowest states are too close to rank with confidence.", "Against the structure on which the magnetic orders were first compared, the lowest one's relaxation strains the crystal by up to 1.3%."]}, "run_times": {"this_property": ["Our DFT code, r²SCAN single point with density of states (26 atoms, 8×8×8 k-mesh, 14×14×14 k-mesh for the density of states, spin-polarised): 15 min on 16 vCPUs (AMD EPYC)."]}}